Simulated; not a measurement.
{"material": "AlN with Be on 16.7% of the cation sites and Ti on 16.7% of the cation sites, stress-free", "series": ["AlN with 8 X on cation sites and 8 Ti on cation sites, in a cell of 48 formula units, stress-free: the element X changes", "AlN with n Be on cation sites and n Ti on cation sites, in a cell of 48 formula units, stress-free: the number n changes", "AlN with 8 Be on cation sites and 8 X on cation sites, in a cell of 48 formula units, stress-free: the element X changes"], "method": "Plane-wave PAW DFT in our DFT code, with static nuclei, in a neutral periodic cell of 48 formula units, Al32Be8Ti8N48. Structures were searched with the learned potential PET-MAD, which also proposed the steps, and relaxed on r²SCAN+rVV10's forces at the k-point (¼, ¼, ¼). Values in r²SCAN, PBEsol and LDA are each relaxed again in that functional, on its own lattice, and HSE06's are single points on the r²SCAN+rVV10 structures. Energies, gaps and charges are taken on four k-points that include Γ, after a search for lower electronic states, which also tries spin in the main method, and in the others if the gap is narrow. A gap is between the last filled and the first empty level there, a defect's included. The smooth cutoff is centred at 570 eV, or 510 eV in HSE06. The cell's size and c/a are free, and it keeps its hexagonal shape. The cations are in one fixed quasi-random arrangement. Coordinations are Hoppe's effective ones, with their weighted bond lengths. The dopants' and vacancies' sites aren't searched again in the reversed state, so it can differ in energy. Uniform reversal is a climbing elastic band on which the columns of atoms along c are held in step. The atoms are otherwise free. A barrier is its top over the starting state. That top wasn't tested for a second unstable direction, so a lower way may lie beside it. The polarisation is half the charge that a reversal moves along c, by Berry phases. Those phases, and the images' and the reversed state's energies, are at (¼, ¼, ¼). The steepest slope is the field along c at which the band's own path would run downhill throughout. Nothing is relaxed in a field, so it only estimates the intrinsic coercive field. Real films switch by nuclei and moving walls, at lower fields. The free path holds no atoms, and its barrier depends on the cell's size. It was searched with PET-MAD, on which its way between the saddles rests. The other methods have only the saddle that is highest in the main one.", "known_errors": ["The checks against measurements give mean differences, for r²SCAN+rVV10 unless another method is named. Our marks were set beforehand. A value's is in brackets, and changes between compositions or stresses have to be within 50% of their size, with 80% going the right way.", "The polarisation, against the remanent one of AlScN, AlBN, AlYN, AlGdN, GaScN and ZnMgO films: 7% off on 15 values (mark 10%); the changes are 37% off; 6 of 6 go the right way. This met our marks.", "The steepest slope of a uniform reversal's energy against its polarisation, in stress-free cells, against alloy films' coercive fields: 4.0 times as large on 9 values (mark 50%). This missed our marks. In clamped AlScN it's 6 times. Films switch by nuclei and moving walls.", "That slope's relative changes, against those of coercive fields: the changes are 39% off; 12 of 14 go the right way. This met our marks.", "Barriers have no measured values. Other dopants weren't checked, nor the effects of vacancies.", "VASP's r²SCAN+rVV10 differs by 1% on 6 barriers (of 228 meV per formula unit on average).", "In undoped crystals, on 24 barriers (of 409 meV per formula unit on average), the differences from the RPA are 3% for r²SCAN+rVV10, 4% for r²SCAN, 8% for PBEsol, 4% for LDA and 2% for HSE06.", "The free path is searched twice, the second time harder, and the lower sound one is kept. ", "Our DFT code warns that the Berry phases' mesh is coarse, but 2×2×4 k-points changed 7 polarisations by 0.2% at most.", "Another quasi-random arrangement of the dopants changed 12 uniform barriers by 4% on average, and 19 meV per formula unit at most."], "starting_state": {"r²SCAN+rVV10": {"a_A": 3.111, "c_A": 4.874, "c_over_a": 1.567, "mean_u": 0.3869, "least_and_most_buckling_of_a_column_A": [0.47, 0.71], "volume_per_cation_site_A3": 20.42, "by_element": {"Al": {"coordination": 4.0, "bond_A": 1.885, "bader_charge_e": 2.5}, "Be": {"coordination": 3.7, "bond_A": 1.802, "bader_charge_e": 1.73}, "Ti": {"coordination": 3.9, "bond_A": 1.914, "bader_charge_e": 2.04}, "N": {"coordination": 3.9, "bond_A": 1.878, "bader_charge_e": -2.29}}}, "gap_eV": {"r²SCAN+rVV10": 2.15, "HSE06": 3.04}}, "uniform_reversal": {"by the layered hexagonal structure": {"motion": "Each buckled layer flattens, and buckles the other way.", "barrier_meV_per_formula_unit": {"r²SCAN+rVV10": 136.6, "r²SCAN": 145.4, "PBEsol": 104.2, "LDA": 98.7, "HSE06": 136.8}, "polarisation_uC_per_cm2": {"r²SCAN+rVV10": 129.0, "r²SCAN": 129.2, "PBEsol": 127.3, "LDA": 128.4}, "steepest_slope_as_a_field_there_and_back_MV_per_cm": {"r²SCAN+rVV10": [16.6, 16.5], "r²SCAN": [17.6, 17.5], "PBEsol": [13.2, 13.2], "LDA": [12.9, 12.9]}, "reversed_state's_energy_meV_per_formula_unit": {"r²SCAN+rVV10": -0.4, "r²SCAN": -0.6, "PBEsol": 0.1, "LDA": 0.4}, "r²SCAN+rVV10": {"anions'_mean_travel_against_the_cations_A": 1.107, "effective_charge_of_an_anion_over_that_travel_e": -2.97, "images": {"charge_switched_uC_per_cm2": [0.0, 8.7, 20.1, 36.1, 58.4, 88.3, 125.8, 168.6, 198.7, 221.0, 237.4, 249.3, 258.0], "energy_meV_per_formula_unit": [0.0, 8.8, 31.8, 64.4, 99.3, 126.5, 136.1, 125.4, 99.2, 65.6, 32.8, 8.8, -0.4], "largest_force_left_eV_per_A": 0.06}}, "top": {"r²SCAN+rVV10": {"a_A": 3.261, "c_A": 4.205, "c_over_a": 1.289, "mean_u": 0.498, "least_and_most_buckling_of_a_column_A": [-0.02, 0.03], "volume_per_cation_site_A3": 19.36, "by_element": {"Al": {"coordination": 4.5, "bond_A": 1.933, "bader_charge_e": 2.52}, "Be": {"coordination": 3.6, "bond_A": 1.831, "bader_charge_e": 1.75}, "Ti": {"coordination": 4.6, "bond_A": 1.959, "bader_charge_e": 2.05}, "N": {"coordination": 4.4, "bond_A": 1.924, "bader_charge_e": -2.31}}}, "gap_eV": {"r²SCAN+rVV10": 0.58, "HSE06": 1.4}}}}, "lowest_free_path_found": {"search": "PET-MAD relaxed 10 paths, towards 1 reversed state. The one that was kept, by its r²SCAN+rVV10 top, began as the route by the layered hexagonal structure, taken by single columns. It has 17 high summits in PET-MAD, of which r²SCAN+rVV10 refined 1.", "barrier_meV_per_formula_unit": {"r²SCAN+rVV10": 61.6, "r²SCAN": 58.0, "PBEsol": 60.3, "LDA": 63.2, "HSE06": 57.6}, "r²SCAN+rVV10": {"barrier_eV_per_cell": 2.96, "barrier_over_the_lowest_uniform_one": 0.45, "columns_at_the_top": {"under a fifth of the way": 15, "on their way": 2, "over four fifths of the way": 7}}, "top": {"r²SCAN+rVV10": {"a_A": 3.115, "c_A": 4.951, "c_over_a": 1.589, "mean_u": 0.4662, "least_and_most_buckling_of_a_column_A": [-0.71, 0.63], "volume_per_cation_site_A3": 20.8, "by_element": {"Al": {"coordination": 3.9, "bond_A": 1.88, "bader_charge_e": 2.5}, "Be": {"coordination": 3.6, "bond_A": 1.781, "bader_charge_e": 1.73}, "Ti": {"coordination": 4.0, "bond_A": 1.917, "bader_charge_e": 2.04}, "N": {"coordination": 3.9, "bond_A": 1.872, "bader_charge_e": -2.3}}}, "gap_eV": {"r²SCAN+rVV10": 1.83, "HSE06": 2.76}}}, "changes": {"from": "AlN, stress-free", "the barrier to uniform reversal by the layered hexagonal structure, in meV per formula unit": {"r²SCAN+rVV10": -89.6, "r²SCAN": -89.4, "PBEsol": -90.3, "LDA": -95.4, "HSE06": -86.8, "methods_agree_on_the_sign": "yes"}, "the barrier on the lowest free path found, in meV per formula unit": {"r²SCAN+rVV10": -33.4, "r²SCAN": -33.4, "PBEsol": -32.2, "LDA": -32.8, "HSE06": -34.4, "methods_agree_on_the_sign": "yes"}, "the polarisation that reverses by the layered hexagonal structure, in μC/cm²": {"r²SCAN+rVV10": -6.0, "r²SCAN": -5.5, "PBEsol": -6.5, "LDA": -7.6, "methods_agree_on_the_sign": "yes"}}, "r²SCAN+rVV10_structure_at_the_top_by_the_layered_hexagonal_structure": {"cell_A": [[9.782, 0.0, 0.0], [0.0, 11.295, 0.0], [0.0, 0.0, 8.409]], "fractional_positions": {"Al": "0.9935 0.9976 0.9716; 0.1718 0.2453 0.9712; 0.0062 0.1671 0.2210; 0.9964 0.9993 0.4727; 0.1721 0.2441 0.4749; 0.0057 0.1651 0.7242; 0.1714 0.4112 0.7217; 0.9973 0.6674 0.2214; 0.1721 0.9253 0.2203; 0.0027 0.4971 0.4737; 0.9941 0.6675 0.7229; 0.1737 0.9280 0.7239; 0.3331 0.1626 0.2311; 0.4941 0.4104 0.2173; 0.4972 0.2460 0.4800; 0.3361 0.5007 0.9613; 0.5028 0.7607 0.9578; 0.4940 0.9277 0.2152; 0.4993 0.7598 0.4866; 0.4954 0.9263 0.7279; 0.8314 0.2410 0.9650; 0.6628 0.1601 0.2222; 0.6630 0.9975 0.4723; 0.8327 0.2446 0.4805; 0.6635 0.1621 0.7212; 0.8295 0.4139 0.7206; 0.6619 0.5012 0.9596; 0.8293 0.9186 0.2123; 0.6614 0.4995 0.4859; 0.8294 0.7531 0.4796; 0.6629 0.6671 0.7256; 0.8280 0.9169 0.7318", "Be": "0.1715 0.4085 0.2249; 0.3475 0.0091 0.9532; 0.3435 0.0090 0.4918; 0.3293 0.1631 0.7123; 0.5008 0.4126 0.7297; 0.3423 0.6657 0.7276; 0.6634 0.9936 0.9711; 0.8242 0.7580 0.9618", "Ti": "0.0039 0.4985 0.9715; 0.1667 0.7558 0.9624; 0.1684 0.7559 0.4809; 0.4954 0.2430 0.9600; 0.3345 0.6636 0.2171; 0.3362 0.4977 0.4870; 0.8323 0.4116 0.2257; 0.6689 0.6704 0.2163", "N": "0.0008 0.9998 0.2189; 0.1676 0.2579 0.2203; 0.0003 0.1664 0.4705; 0.1661 0.4135 0.4844; 0.9988 0.9988 0.7232; 0.1731 0.2452 0.7234; 0.0005 0.1660 0.9724; 0.1710 0.4163 0.9585; 0.0077 0.4967 0.2210; 0.1632 0.7525 0.2199; 0.9980 0.6640 0.4703; 0.1687 0.9203 0.4749; 0.9972 0.4995 0.7214; 0.1708 0.7467 0.7212; 0.9900 0.6706 0.9717; 0.1660 0.9181 0.9670; 0.3303 0.0017 0.2146; 0.5019 0.2474 0.2226; 0.3350 0.1620 0.4658; 0.5007 0.4143 0.4603; 0.3330 0.0118 0.7267; 0.4980 0.2566 0.7217; 0.3341 0.1619 0.9776; 0.4986 0.4195 0.9821; 0.3232 0.4951 0.2194; 0.5012 0.7558 0.2195; 0.3381 0.6694 0.4630; 0.4904 0.9211 0.4730; 0.3418 0.5053 0.7222; 0.4924 0.7489 0.7234; 0.3384 0.6683 0.9775; 0.5029 0.9243 0.9680; 0.6652 0.9983 0.2328; 0.8323 0.2453 0.2201; 0.6667 0.1681 0.4730; 0.8324 0.4159 0.4725; 0.6661 0.9990 0.7091; 0.8346 0.2486 0.7231; 0.6684 0.1547 0.9692; 0.8301 0.4130 0.9720; 0.6638 0.4978 0.2205; 0.8351 0.7502 0.2300; 0.6612 0.6658 0.4732; 0.8341 0.9160 0.4695; 0.6606 0.4959 0.7229; 0.8303 0.7484 0.7130; 0.6701 0.6696 0.9692; 0.8256 0.9113 0.9721"}}, "run_times": ["one route's r²SCAN+rVV10 relaxations and elastic bands in our DFT code, with starts and steps from PET-MAD (96 atoms): 720 s on 8 vCPUs (AMD EPYC 9755).", "a search for paths with PET-MAD, and its r²SCAN+rVV10 saddles in our DFT code, 2 runs (96 atoms): 2,569 to 5,520 s each on 16 vCPUs (AMD EPYC 9755, Intel Xeon 6975P-C).", "r²SCAN+rVV10 single points in our DFT code, with a search for lower electronic states and Bader charges (96 atoms): 750 s on 8 vCPUs (AMD EPYC 9755).", "the phases, bands and saddle relaxed again in r²SCAN, in our DFT code, with steps from PET-MAD (96 atoms): 619 s on 8 vCPUs (AMD EPYC 9755).", "r²SCAN single points in our DFT code, with a search for lower electronic states (96 atoms): 750 s on 8 vCPUs (AMD EPYC 9755).", "the phases, bands and saddle relaxed again in PBEsol, in our DFT code, with steps from PET-MAD (96 atoms): 494 s on 8 vCPUs (AMD EPYC 9755).", "PBEsol single points in our DFT code, with a search for lower electronic states (96 atoms): 301 s on 8 vCPUs (AMD EPYC 9755).", "the phases, bands and saddle relaxed again in LDA, in our DFT code, with steps from PET-MAD (96 atoms): 345 s on 8 vCPUs (AMD EPYC 9755).", "LDA single points in our DFT code, with a search for lower electronic states (96 atoms): 261 s on 8 vCPUs (AMD EPYC 9755).", "HSE06 single points in our DFT code, with a search for lower electronic states (96 atoms): 63 s on one H100.", "r²SCAN+rVV10 single points in our DFT code, with a search for lower electronic states and Berry phases (96 atoms): 449 s on 8 vCPUs (AMD EPYC 9755).", "r²SCAN single points in our DFT code, with a search for lower electronic states and Berry phases (96 atoms): 472 s on 8 vCPUs (AMD EPYC 9755).", "PBEsol single points in our DFT code, with a search for lower electronic states and Berry phases (96 atoms): 128 s on 8 vCPUs (AMD EPYC 9755).", "LDA single points in our DFT code, with a search for lower electronic states and Berry phases (96 atoms): 132 s on 8 vCPUs (AMD EPYC 9755)."]}